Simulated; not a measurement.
{"formula": "CuPt2S4", "space_group": "P2/m", "property": "surface energy and band edges", "of": {"face": "(0 1 0)", "terminations": ["Pt, with 2 S at 0.13 Å beneath it as cut", "Cu2S2, with Pt at 1.72 Å beneath it as cut"]}, "method": {"name": "r²SCAN on a slab, with HSE06 for the band edges that are marked so", "program": "dft", "known_error": "In our tests on ten faces, ionisation energies were on average 0.4 eV off in HSE06 and 0.8 in r²SCAN, and up to 1.1 and 1.7 too low (MgO), and seven faces' affinities 0.3 and 0.4 eV off on average, and up to 0.9 and 1.2; the surface energy is untested."}, "notes": ["The band edges given are the crystal's own.", "The surface stress is rough: in our test on one face of a metal, it went from 0.8 to 1.9 N/m with the mesh and the thickness.", "The cut breaks 5.5 Cu–S (2.28 Å) and 5.5 Pt–S (2.41 Å) bonds per nm², for the two new faces together.", "The slab's two sides differ, so its energy and stress are their means, and any pair of numbers is in the order of the terminations.", "The slab is bare and stoichiometric. A learned potential (PET-OMat) chose its cut and starting positions, from which r²SCAN relaxed it, with its middle held. A reconstruction may have been missed.", "The values leave out spin–orbit coupling.", "The remaining notes are on the crystal's structure and ground state.", "r²SCAN puts Cu's and Ag's filled d levels too high, so such a compound's gap is typically 0.6 to 1.1 eV too narrow, and can close."], "caution": "Some of these results are doubtful; see the notes after them.", "structure": {"cell": {"a": 6.23, "b": 6.931, "c": 6.417, "beta": 115.22}, "sites": [["Cu", "2m", 0.1612, 0, 0.3577], ["Pt", "1b", 0, 0.5, 0], ["Pt", "1h", 0.5, 0.5, 0.5], ["Pt", "2j", 0.5, 0.2484, 0], ["S", "2m", 0.2468, 0, 0.755], ["S", "2n", 0.2366, 0.5, 0.783], ["S", "4o", 0.2834, 0.2676, 0.2308]], "relaxed_in": "r²SCAN", "starting_structure": "a calculated one from the Materials Project", "slab": {"atoms": 42, "thickness_A": 20.8, "surface_cell": {"a": 6.23, "b": 6.42, "gamma": 115.2}}}, "values": {"mean_surface_energy_J_per_m2": 0.83, "ionisation_energy_eV": [5.24, 5.82], "electron_affinity_eV": [4.97, 5.56], "ionisation_energy_hse06_eV": [5.61, 6.34], "electron_affinity_hse06_eV": [4.71, 5.44], "work_function_eV": [5.28, 5.86], "mean_tensile_surface_stress_averaged_over_directions_N_per_m": -0.4, "outer_atoms_move_out_from_slab_middle_A": [{"Pt": -0.23}, {"Cu": -0.44, "S": 0.07}]}, "ground_state": {"method": "r²SCAN", "program": "dft", "energy_above_hull_meV_per_atom": 0, "magnetic_order": "none"}, "notes_on_the_results": {"notes": ["The slab has no gap, because its faces have states of their own or charge passes between them. Moments or a larger reconstruction could open a gap and lower the energy.", "HSE06 was run on a mesh that is coarse for a slab with no gap, so its band edges are less sure."]}, "run_times": {"this_property": ["The learned potential PET-OMat, first guess at the structure, which DFT may not use (14 atoms): 11 s on 4 vCPUs (AMD EPYC).", "The learned potential PET-OMat, screening and relaxations of candidate slabs, 3 runs (at most 128 atoms): from 86 s (1 face) to 8.1 min (15 faces) on 16 vCPUs, summing to 11 min.", "r²SCAN single point, 17 runs: from 11 s (14 atoms, 175 k-points) to 2.3 min (42 atoms, 64 k-points, cell with vacuum) on 16 vCPUs, summing to 15 min.", "r²SCAN single point, 6 runs: from 14 s (14 atoms, 5×5×5 k-mesh) to 2.7 min (56 atoms, 15 k-points, cell with vacuum) on 4 vCPUs, summing to 5.1 min.", "r²SCAN single point (14 atoms, 832 k-points): 4 s on one H100 GPU.", "r²SCAN relaxation in a fixed cell, 8 runs (cell with vacuum): from 29 s (28 atoms, 16 k-points, 5 steps) to 2.0 min (42 atoms, 36 k-points, 8 steps) on 16 vCPUs, summing to 8.3 min.", "r²SCAN single point with band energies, 2 runs (cell with vacuum): 1.8 min (42 atoms, 64 k-points, bands at 16 k-points) and 1.9 min (84 atoms, 15 k-points, bands at 14 k-points) on 16 vCPUs (AMD EPYC).", "r²SCAN single point with band energies, 2 runs (14 atoms, bands at 1 k-point): 19 s (90 k-points) and 20 s (72 k-points) on 4 vCPUs (AMD EPYC).", "HSE06 single point with band energies (14 atoms, 72 k-points, bands at 6 k-points): 31 s on 16 vCPUs (AMD EPYC).", "HSE06 single point, 3 runs: from 3.6 min (14 atoms, 72 k-points) to 17 min (28 atoms, 16 k-points, cell with vacuum) on 16 vCPUs (AMD EPYC), summing to 28 min.", "HSE06 single point (56 atoms, 6 k-points, cell with vacuum): 29 min on 32 vCPUs (AMD EPYC).", "Together these used 33 vCPU-hours and 4 s of an H100.", "These runs were for 5 cuts of its faces together."]}}